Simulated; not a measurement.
{"formula": "Cs3Al2H9", "space_group": "P6_3/mmc", "property": "refractive index and optical absorption", "method": {"name": "r²SCAN by independent particles, moved to HSE06's gap, without excitons, local fields, phonons or spin–orbit coupling", "program": "dft", "known_error": "In our tests on 54 crystals with direct gaps over 1.2 eV, it missed the refractive index measured below the gap by 3% on average, while Abbe numbers were about a quarter too high, and absorption near the edge was often only half the measured."}, "notes": ["Coordinates of k are in the reciprocal axes of the conventional cell.", "The remaining notes are on the crystal's structure and ground state.", "The gap in r²SCAN is typically 20 to 30% too narrow, by our tests."], "structure": {"cell": {"a": 6.261, "c": 14.815}, "sites": [["Cs", "2b", 0, 0, 0.25], ["Cs", "4f", "1/3", "2/3", 0.0822], ["Al", "4f", "1/3", "2/3", 0.6626], ["H", "6h", 0.5444, 0.0888, 0.25], ["H", "12k", 0.1981, 0.3962, 0.6069]], "relaxed_in": "r²SCAN", "starting_structure": "a calculated one from the Alexandria database"}, "values": {"refractive_index_at_long_wavelengths": 1.72, "electronic_permittivity": 2.97, "refractive_index_at_589_nm": 1.76, "refractive_index_at_589_nm_by_polarisation": {"across c": 1.75, "along c": 1.78}, "birefringence_at_long_wavelengths": 0.029, "birefringence_at_589_nm": 0.032, "abbe_number": 28, "onset_of_direct_absorption_at_1_per_μm_eV": 4.99, "onset_above_band_gap_eV": 0.65, "onset_of_direct_absorption_at_10_per_μm_eV": 5.34, "direct_absorption_at_589_nm_per_μm": 0, "efficiency_of_an_ideal_solar_cell_0.5_μm_thick_by_direct_absorption_percent": 0.0}, "ground_state": {"method": "r²SCAN", "program": "dft", "energy_above_hull_meV_per_atom": 0, "magnetic_order": "none"}, "notes_on_the_results": {"notes": ["Every transition is moved up by 0.52 eV, which makes the least direct gap 4.47 eV, as in HSE06. The band gap in HSE06 is 4.34 eV, and without phonons nothing is absorbed between the two.", "The transition across r²SCAN's least direct gap, at a point near k = (0, 0, 0.44), is weak: its Kane energy 2|p|²/m is 0.03 eV, as a mean over polarisations (0.05 across c and 0.00 along c). Several states lie at each end, and the Kane energy is summed over those at one end. The first transition at that point whose mean Kane energy is 1 eV or more lies 0.85 eV higher.", "Direct absorption that is under 1 per μm, but can still matter in a thick piece, begins at the least direct gap of 4.47 eV.", "Some polarisation reaches 1 per μm at 4.98 eV, and at 5.11 eV all of them do, a spread of 0.14 eV. By axis, it is first reached at 4.98 eV across c and 5.11 eV along c.", "Up to 11 eV, the mean ε₂, smoothed by 0.1 eV, has peaks of 3.7 at 6.6 eV, 6.3 at 7.5 eV and 3.7 at 9.0 eV.", "The onsets share the error of HSE06's gap. In our tests on crystals other than halides to which it gave 4 to 6 eV, HSE06 missed 14 measured band gaps by 0.4 eV on average, nearly always too narrow, and 28 edges of absorption by as much, either way."]}, "run_times": {"this_property": ["HSE06 single point with band energies (28 atoms, 18 k-points, bands at 3 k-points): 16 s on 16 vCPUs (AMD EPYC).", "r²SCAN single point with independent-particle optics (28 atoms, 50 k-points, 142 bands, k·p interpolation between the k-points): 69 s on 4 vCPUs (Intel Xeon).", "r²SCAN single point with independent-particle optics (28 atoms, 50 k-points, 1 k-point for the optics, 54 empty bands): 21 s on 4 vCPUs (Intel Xeon).", "Together these used 10 vCPU-minutes."]}}